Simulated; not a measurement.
{"series": "Monolayers with Nb on the site of a cation beside F on the site of an anion", "what_changes": "the host", "about": "These values are gathered from the members' own records, and the series may have further members that aren't given here. A pair of members is compared in the methods that have both. The methods disagree on it if two put it in opposite orders, each by more than any stated margin, and it's otherwise too close to tell if one is within that margin. Signs are counted likewise. A percentage is null where the mean size is within the margin. Agreement between methods doesn't show that they're right.", "quantities": [{"quantity": "the neutral defect's formation energy, with every element from its own phase, in eV", "methods_and_checks": ["Plane-wave DFT, of single defects or pairs in free-standing monolayers, in cells of 72 to 252 sites at Γ, with no spin–orbit coupling. Each charge's lowest shape and spin was searched for, and charged cells are corrected to a lone defect. HSE06, r²SCAN+rVV10 and rev-vdW-DF2 are relaxed on their own lattices. The screened hybrid, whose exact exchange follows the sheet's screening, is a single point on HSE06's structure. X_Y is X on a site of Y, v a vacancy, ad an adatom and i an interstitial. The levels missed their lab check, by about 15% of the gap against 12 that were measured on substrates, and ordered those no better than chance. HSE06's type of doping was right in 24 of 26 cases. No formation energy was checked against a measurement."], "members": [{"member": "Nb_Mo–F_S in MoS₂", "HSE06": -2.41, "r²SCAN+rVV10": -2.67, "rev-vdW-DF2": -2.3}, {"member": "Nb_W–F_S in WS₂", "HSE06": -2.39, "r²SCAN+rVV10": -2.71, "rev-vdW-DF2": -2.32}, {"member": "Nb_W–F_Se in WSe₂", "HSE06": -2.72, "r²SCAN+rVV10": -3.11, "rev-vdW-DF2": -2.76}, {"member": "Nb_Mo–F_Se in MoSe₂", "HSE06": -2.51, "r²SCAN+rVV10": -2.83, "rev-vdW-DF2": -2.53}, {"member": "Nb_Mo–F_Te in MoTe₂", "HSE06": -2.66, "r²SCAN+rVV10": -3.0, "rev-vdW-DF2": -2.72}, {"member": "Nb_Hf–F_S in HfS₂", "HSE06": 0.11, "r²SCAN+rVV10": 0.02, "rev-vdW-DF2": -0.03}], "agreement": {"margin": 0.1, "all methods": {"on_each_member's_sign": {"agree": 5, "disagree": 0, "too_close_to_tell": 1}, "on_each_pair's_order": {"agree": 12, "disagree": 0, "too_close_to_tell": 3}}, "r²SCAN+rVV10 against HSE06": {"on_each_member's_sign": {"agree": 5, "disagree": 0, "too_close_to_tell": 1}, "on_each_pair's_order": {"agree": 12, "disagree": 0, "too_close_to_tell": 3}, "mean_difference": -0.287, "mean_absolute_difference_as_percent_of_the_mean_size": 13.4, "mean_absolute_difference_in_changes_between_members_as_percent_of_their_mean_size": 11.6}, "rev-vdW-DF2 against HSE06": {"on_each_member's_sign": {"agree": 5, "disagree": 0, "too_close_to_tell": 1}, "on_each_pair's_order": {"agree": 12, "disagree": 0, "too_close_to_tell": 3}, "mean_difference": -0.0133, "mean_absolute_difference_as_percent_of_the_mean_size": 3.4, "mean_absolute_difference_in_changes_between_members_as_percent_of_their_mean_size": 11.0}}}, {"quantity": "the (+1/0) level, in eV above the middle of each method's own gap", "methods_and_checks": ["Plane-wave DFT, of single defects or pairs in free-standing monolayers, in cells of 72 to 252 sites at Γ, with no spin–orbit coupling. Each charge's lowest shape and spin was searched for, and charged cells are corrected to a lone defect. HSE06, r²SCAN+rVV10 and rev-vdW-DF2 are relaxed on their own lattices. The screened hybrid, whose exact exchange follows the sheet's screening, is a single point on HSE06's structure. X_Y is X on a site of Y, v a vacancy, ad an adatom and i an interstitial. The levels missed their lab check, by about 15% of the gap against 12 that were measured on substrates, and ordered those no better than chance. HSE06's type of doping was right in 24 of 26 cases. No formation energy was checked against a measurement."], "members": [{"member": "Nb_Mo–F_S in MoS₂", "note": "HSE06's gap is 2.22 eV.", "HSE06": -1.3, "screened hybrid": -1.26}, {"member": "Nb_W–F_S in WS₂", "note": "HSE06's gap is 2.36 eV. The defect overlaps its images, so this value depends on the cell's size.", "HSE06": -1.45, "screened hybrid": -1.4}, {"member": "Nb_W–F_Se in WSe₂", "note": "No such level was found in or near the gap."}, {"member": "Nb_Mo–F_Se in MoSe₂", "note": "HSE06's gap is 1.98 eV.", "HSE06": -1.2, "screened hybrid": -1.14}, {"member": "Nb_Mo–F_Te in MoTe₂", "note": "No such level was found in or near the gap."}, {"member": "Nb_Hf–F_S in HfS₂", "note": "HSE06's gap is 2.18 eV.", "HSE06": 0.37, "screened hybrid": 0.31, "r²SCAN+rVV10": 0.28, "rev-vdW-DF2": 0.27}], "agreement": {"margin": 0.1, "all methods": {"on_each_member's_sign": {"agree": 4, "disagree": 0}, "on_each_pair's_order": {"agree": 5, "disagree": 0, "too_close_to_tell": 1}}, "screened hybrid against HSE06": {"on_each_member's_sign": {"agree": 4, "disagree": 0}, "on_each_pair's_order": {"agree": 5, "disagree": 0, "too_close_to_tell": 1}, "mean_difference": 0.0225, "mean_absolute_difference_as_percent_of_the_mean_size": 4.9, "mean_absolute_difference_in_changes_between_members_as_percent_of_their_mean_size": 6.7}}}, {"quantity": "the (0/-1) level, in eV above the middle of each method's own gap", "methods_and_checks": ["Plane-wave DFT, of single defects or pairs in free-standing monolayers, in cells of 72 to 252 sites at Γ, with no spin–orbit coupling. Each charge's lowest shape and spin was searched for, and charged cells are corrected to a lone defect. HSE06, r²SCAN+rVV10 and rev-vdW-DF2 are relaxed on their own lattices. The screened hybrid, whose exact exchange follows the sheet's screening, is a single point on HSE06's structure. X_Y is X on a site of Y, v a vacancy, ad an adatom and i an interstitial. The levels missed their lab check, by about 15% of the gap against 12 that were measured on substrates, and ordered those no better than chance. HSE06's type of doping was right in 24 of 26 cases. No formation energy was checked against a measurement."], "members": [{"member": "Nb_Mo–F_S in MoS₂", "note": "HSE06's gap is 2.22 eV.", "HSE06": 0.92, "screened hybrid": 0.98, "r²SCAN+rVV10": 0.95, "rev-vdW-DF2": 0.98}, {"member": "Nb_W–F_S in WS₂", "note": "HSE06's gap is 2.36 eV.", "HSE06": 0.98, "screened hybrid": 1.02, "r²SCAN+rVV10": 1.02, "rev-vdW-DF2": 1.0}, {"member": "Nb_W–F_Se in WSe₂", "note": "HSE06's gap is 2.08 eV.", "HSE06": 0.79, "screened hybrid": 0.84, "r²SCAN+rVV10": 0.84, "rev-vdW-DF2": 0.85}, {"member": "Nb_Mo–F_Se in MoSe₂", "note": "HSE06's gap is 1.98 eV.", "HSE06": 0.71, "screened hybrid": 0.79, "r²SCAN+rVV10": 0.79, "rev-vdW-DF2": 0.83}, {"member": "Nb_Mo–F_Te in MoTe₂", "note": "HSE06's gap is 1.57 eV.", "HSE06": 0.48, "screened hybrid": 0.59, "r²SCAN+rVV10": 0.58, "rev-vdW-DF2": 0.67}, {"member": "Nb_Hf–F_S in HfS₂", "note": "HSE06's gap is 2.18 eV.", "HSE06": 0.9, "screened hybrid": 0.87, "r²SCAN+rVV10": 0.76, "rev-vdW-DF2": 0.65}], "agreement": {"margin": 0.1, "all methods": {"on_each_member's_sign": {"agree": 6, "disagree": 0}, "on_each_pair's_order": {"agree": 8, "disagree": 2, "too_close_to_tell": 5}}, "screened hybrid against HSE06": {"on_each_member's_sign": {"agree": 6, "disagree": 0}, "on_each_pair's_order": {"agree": 9, "disagree": 0, "too_close_to_tell": 6}, "mean_difference": 0.0517, "mean_absolute_difference_as_percent_of_the_mean_size": 7.7, "mean_absolute_difference_in_changes_between_members_as_percent_of_their_mean_size": 25.6}, "r²SCAN+rVV10 against HSE06": {"on_each_member's_sign": {"agree": 6, "disagree": 0}, "on_each_pair's_order": {"agree": 9, "disagree": 0, "too_close_to_tell": 6}, "mean_difference": 0.0267, "mean_absolute_difference_as_percent_of_the_mean_size": 9.2, "mean_absolute_difference_in_changes_between_members_as_percent_of_their_mean_size": 42.0}, "rev-vdW-DF2 against HSE06": {"on_each_member's_sign": {"agree": 6, "disagree": 0}, "on_each_pair's_order": {"agree": 8, "disagree": 2, "too_close_to_tell": 5}, "mean_difference": 0.0333, "mean_absolute_difference_as_percent_of_the_mean_size": 14.6, "mean_absolute_difference_in_changes_between_members_as_percent_of_their_mean_size": 77.2}}}]}